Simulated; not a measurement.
{"formula": "Mg2PaN3", "space_group": "Immm", "property": "spin–orbit splittings at the band edges", "method": {"name": "r²SCAN with spin–orbit coupling", "program": "dft", "known_error": "In our tests on 11 semiconductors with no atom heavier than tellurium, r²SCAN's split-off energies were typically 5% under the measured ones (in Carrier and Wei, arXiv:cond-mat/0403409), while its gaps are usually too narrow, and its spin splittings have had only one test against measurement (Sakano et al., arXiv:1205.3005)."}, "notes": ["The bands, and so the gap, were made self-consistent with spin–orbit coupling, with no atom moved.", "The crystal has an inversion, which with time reversal keeps every level twofold, so no band's spins are split.", "Coordinates of k are in the reciprocal axes of the conventional cell.", "The remaining notes are on the crystal's structure and ground state.", "Few compounds of Pa have been made, so a missing competing phase is likelier than usual.", "The gap in r²SCAN is typically 20 to 30% too narrow, by our tests.", "With spin–orbit coupling a gap in r²SCAN is usually too narrow, so it needn't be nearer the real one than the gap without."], "structure": {"cell": {"a": 3.411, "b": 4.512, "c": 9.736}, "sites": [["Mg", "4i", 0, 0, 0.3283], ["Pa", "2a", 0, 0, 0], ["N", "2d", 0.5, 0, 0.5], ["N", "4j", 0.5, 0, 0.1602]], "relaxed_in": "r²SCAN", "starting_structure": "a guess, made by putting other elements into another crystal's structure, and relaxing or resizing it with learned potentials"}, "values": {"r²SCAN_gap_without_the_coupling_eV": 1.98, "r²SCAN_gap_with_the_coupling_eV": 1.78, "valence_top_at": "zone-boundary point k = (0.5, 0, 0.5)", "conduction_bottom_at": "near k = (0, 0.38, 0.98)", "valence_spin_splitting_meV": 0, "valence_spin_splitting_coefficient_α_eV_Å": 0, "conduction_spin_splitting_meV": 0, "conduction_spin_splitting_coefficient_α_eV_Å": 0}, "ground_state": {"method": "r²SCAN", "program": "dft", "energy_above_hull_meV_per_atom": 0, "magnetic_order": "none"}, "notes_on_the_results": {"notes": ["Without the coupling, the valence edge at the zone-boundary point k = (0.5, 0, 0.5) has three levels within 1.55 eV. With it, the second pair of levels there lies 547 meV lower than the first, and the third 1.94 eV lower. The closest fit to one threefold level has a split-off energy of 1.01 eV. That doesn't count as a value, since levels so far apart may be unrelated, and fit by chance.", "Without the coupling, the conduction edge isn't a threefold level that lies clear of the other bands, so it gets no split-off energy."]}, "run_times": {"this_property": ["r²SCAN+SOC single point with band energies (6 atoms, 128 k-points, with a search for the band edges over many further k-points): 9 s on 16 vCPUs (AMD EPYC)."]}}